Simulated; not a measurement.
{"formula": "Y3AlO6", "space_group": "Cmc2_1", "property": "point defect", "of": {"defect": "Cr on Y's site", "site": ["Y", "8b", 0.1927, 0.3941, 0.0447]}, "method": {"name": "r²SCAN supercell at one k-point, searched from several starting structures in PBEsol, corrected for its size, and set against HSE06's band edges", "program": "VASP 6.6.1, with our DFT code for the band edges and the permittivity, and pydefect 0.10.1 for the correction", "known_error": "Twenty-nine levels of Ti to Cu, nearly all in tetrahedral semiconductors, were 0.2 eV from measured ones on average, but both in gaps of over 3.5 eV were 0.8 too high; formation energies were 0.5 eV off for Schottky and Frenkel pairs, nearly all in halides, and a like calculation of neutral oxygen vacancies was 0.8 eV off."}, "notes": ["Only the nearest neighbours are listed, so longer bonds may be left out.", "The remaining notes are on the crystal's structure and ground state.", "The gap in r²SCAN is typically 20 to 30% too narrow, by our tests."], "caution": "Some of these results are doubtful; see the notes after them.", "values": {"stable_charges": null, "transition_levels": null, "formation_energy_with_fermi_level_at_valence_band_top_eV": null, "formation_energy_with_fermi_level_in_mid_gap_eV": null}, "structure": {"cell": {"a": 8.818, "b": 11.051, "c": 5.355}, "sites": [["Y", "4a", 0, 0.1032, 0], ["Y", "8b", 0.1927, 0.3941, 0.0447], ["Al", "4a", 0, 0.3056, 0.5813], ["O", "4a", 0, 0.2864, 0.2539], ["O", "4a", 0, 0.4548, 0.7065], ["O", "8b", 0.153, 0.238, 0.7453], ["O", "8b", 0.1605, 0.0157, 0.2738]], "relaxed_in": "r²SCAN", "starting_structure": "a calculated one from the Materials Project"}, "ground_state": {"method": "r²SCAN", "program": "our DFT code", "energy_above_hull_meV_per_atom": 15, "magnetic_order": "none"}, "notes_on_the_results": {"notes": ["Charges from +3 to −3 were calculated, in a supercell of 80 atoms whose images lie 10.3 Å apart. There, at one mean-value k-point, away from Γ, VASP relaxed 49 defect structures with PBEsol, and then, with r²SCAN, the best at each charge that the defect held. A relaxation stops, often at its first step in the second functional, once it is predicted to gain under 4 meV more in the first or 8 meV in the second, and that gain is counted. One that runs out of steps may have up to 50 meV left. The size correction (after Kumagai and Oba) uses a static permittivity of 12.8 to 13.7 by axis. Of two sites it is on the one that is lowest at a charge of +3, by 0.55 eV in PBEsol. Its other charges were started only there, and on another site its levels may differ.", "The band edges are HSE06's, by our DFT code, 6.1 eV apart. Aligned by the mean electrostatic potential, HSE06's valence-band top lies 0.76 eV below r²SCAN's, and its conduction-band bottom 0.21 eV above r²SCAN's, whose gap is 5.10 eV with the supercell's settings. Unless it is said below, a deep level stays put while those edges move, so its depth changes by that edge's shift.", "The defect's levels aren't settled, since at a charge of +1 a run didn't finish or didn't settle.", "The study goes on without counting those runs of the defect, so none of the numbers below is settled. As the Fermi level rises through the gap, the defect's charge goes from +3 to +2, then +1, then 0, then −1, then −2. (+3/+2) lies 0.19 eV above the valence-band top and 5.88 eV below the conduction-band bottom. (+2/+1) lies 0.81 eV above the valence-band top and 5.26 eV below the conduction-band bottom. (+1/0) lies 1.59 eV above the valence-band top and 4.48 eV below the conduction-band bottom. (0/−1) lies 3.85 eV above the valence-band top and 2.22 eV below the conduction-band bottom. (−1/−2) lies 5.90 eV above the valence-band top and 0.18 eV below the conduction-band bottom.", "At a charge of +3, it has 5 O at 1.70 to 1.95 Å, where Y had 7 O at 2.18 to 2.57 Å (of which 2 O are now 3.17 to 3.36 Å away), and lies 0.6 Å off the site, and one O atom has moved 0.8 Å towards the defect's site. At a charge of +2, with one unpaired electron and 85% of the atoms' spin on one Cr, it has 5 O at 1.72 to 2.08 Å, where Y had 7 O at 2.18 to 2.57 Å (of which 2 O are now 3.13 to 3.27 Å away), and lies 0.5 Å off the site. At a charge of +1, with two unpaired electrons and 91% of the atoms' spin on one Cr, it has 5 O at 1.77 to 2.10 Å, where Y had 7 O at 2.18 to 2.57 Å (of which 2 O are now 3.06 to 3.25 Å away), and lies 0.5 Å off the site. At a charge of 0, with three unpaired electrons and 98% of the atoms' spin on one Cr, it has 5 O at 1.92 to 2.20 Å, where Y had 7 O at 2.18 to 2.57 Å (of which 2 O are now 2.95 to 3.17 Å away), and lies 0.4 Å off the site. At a charge of −1, with four unpaired electrons and 96% of the atoms' spin on one Cr, it has 4 O at 1.97 to 2.13 Å, where Y had 7 O at 2.18 to 2.57 Å (of which 3 O are now 2.83 to 3.36 Å away), and lies 0.6 Å off the site.", "Formation energy, not settled: 1.51 eV with the Fermi level in mid-gap (−1.09 eV at the valence-band top and −0.89 eV at the conduction-band bottom), under the conditions of growth that favour the defect most, with chemical potentials, counted from the elements at 0 K, of −4.73 eV for Cr and −8.03 eV for Y, in equilibrium with solid Y₂O₃ from the Materials Project and solid YCrO₃ from the Materials Project. Where the energy is below zero, the defect would form until it had moved the Fermi level. These energies put the crystal 15 meV per atom above its competing phases of other formulas, which is within the functional's error, so it is taken as level with them, which narrows the chemical potentials' range or fixes them.", "At a charge of −1 the defect can capture a hole from the valence-band top, which frees 3.85 eV. Its luminescence isn't settled, since its levels aren't, so these numbers are only for information. The atoms then move, by 3.6 amu^½ Å in mass-weighted distance, and give 1.48 eV to phonons, so the emission peaks at 2.38 eV. Of that relaxation, 0.37 eV is the correction for the cell's size, mostly for the ions' polarisation beyond it. The motion and its forces are only those within the cell. By the forces that set off that motion, the phonons' mean energy is 55 meV, and so the Huang–Rhys factor is 27. That makes the band 0.67 eV wide at half its height in the cold, and 0.76 eV at 300 K. The two states' parabolas cross 0.96 eV up, which is the classical barrier to capture without light. Any error in HSE06's gap passes into these energies.", "At a charge of +3, +1 and −1 at least one starting structure didn't settle, or rearranged the whole cell, and is left out. Where Cr has a partly filled d or f shell, its levels are less sure, since r²SCAN misplaces such a shell. The spin isn't settled, since with three unpaired electrons the charge of −2 lies only about 0.08 eV higher than with five. That near the valence-band top, and at so high a charge, (+3/+2) may not lie in the gap at all, given the error of the correction for the cell's size. That near the conduction-band bottom, and at so high a charge, (−1/−2) may not lie in the gap at all, given the error of the correction for the cell's size.", "The remaining notes are on the crystal's structure and ground state.", "Learned potentials relaxed some other structures of this formula and put them higher, and DFT didn't calculate them, so one may still be lower."]}, "run_times": {"this_property": ["Our DFT code, r²SCAN single point (20 atoms, 48 k-points): 19 s on 4 vCPUs (Intel Xeon Platinum 8488C).", "Our DFT code, HSE06 single point with band energies (20 atoms, 36 k-points, bands at 5 k-points): 1.9 min on 16 vCPUs (AMD EPYC).", "Our DFT code, r²SCAN single point with band energies (20 atoms, 90 k-points, bands at 4 k-points): 14 s on 4 vCPUs (AMD EPYC 9R45).", "Our DFT code, r²SCAN DFPT Γ-point phonons, permittivity and Born charges with their ground state (20 atoms, 48 k-points, further k-points of its own for the field's response): 39 s on 16 vCPUs (AMD EPYC).", "pydefect, finite-size charge corrections, 41 runs: 2 to 4 s each on 4 vCPUs, summing to 1.8 min.", "Its runs, timed or not, include those on the perfect crystal, and any on an element, but not those behind its hull of competing phases."]}}